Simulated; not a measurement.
{"material": "amorphous Zr₀.₈Hf₀.₂O₂ on Ga₂AsSb", "family": "amorphous insulators on silicon, germanium and other cubic channels", "design": {"channel": "Ga2AsSb", "host": "Zr", "guest": "Hf", "share": 0.2, "nitrogen": 0}, "what": "one cell of amorphous Zr₀.₈Hf₀.₂O₂", "formula": "Hf7Zr28O70", "method": "Quenched from the melt with the learned potential PET-MAD, which also gave the vibrations, and relaxed with its cell in r²SCAN (our DFT code). The gap with vibrations is from one snapshot, so its difference from the gap at rest is noisy. A gap is at Γ. It passes over one filled level for every 20 anions, and up to as many empty ones that are spread over fewer than ten atoms. The optical permittivity is from r²SCAN in VASP.", "check_against_measurements": {"summary": "This method failed its check, against internal photoemission from one group on 12 channels and photoemission from seven groups on silicon. Between channels, a change in the insulator's conduction edge over the channel's valence edge was 0.68 eV off (root mean square), where 0.5 was allowed and predicting no change gives 0.70. A change of insulator was 0.69 eV off for electrons, against 0.64, and 0.87 for holes, against 0.92. Without silica, both were about twice as far off as predicting no change. Against internal photoemission, the conduction edges of insulators other than silica lay 0.5 eV too low on silicon, on average, and 0.5 eV too high on germanium. Barriers for holes were 0.7 eV too high on average, and Al₂O₃'s and HfO₂'s on silicon 0.9 to 2.3 eV too high. Nine of the alloy channels weren't compared, SiGe among them. The channel's gap, which the barrier for electrons subtracts, is unchecked, as are the density, the permittivity and the bonds.", "properties": {}}, "caveats": ["By our own rule, a cell is partly crystallised if its cations' strongest Bragg peak is over half a perfect crystal's. Glassy ones have 0.15 to 0.4 of it, and some lie between.", "The hybrid's gaps of these glasses can miss those of real films by about 2 eV either way. Silica's is 9.9 eV against a measured 8.9 (Afanas'ev and Stesmans, 2000)."], "quench_ps": 14.7, "partly_crystallised": false, "density_g_cm3": 6.207, "optical_permittivity_zz": 4.669, "gap_ev": {"r2scan": 4.256, "hse06": 5.341, "dielectric_dependent_pbe0": 5.767, "dielectric_dependent_pbe0_with_vibrations": 5.426}, "cations": {"Hf": {"anions_around": 6.429, "median_bond_angstrom": 2.103}, "Zr": {"anions_around": 6.679, "median_bond_angstrom": 2.144}}, "largest_force_left_ev_angstrom": 0.092, "structure_from_learned_potential": {"lattice_angstrom": [[10.957, 0.0, 0.0], [0.0, 10.957, 0.0], [0.0, 0.0, 10.957]], "sites_fractional": [["Hf", 0.0629, 0.6159, 0.1489], ["O", 0.2421, 0.8609, 0.8039], ["O", 0.9143, 0.7043, 0.2191], ["Zr", 0.4911, 0.4691, 0.3006], ["O", 0.6759, 0.6139, 0.1244], ["O", 0.1907, 0.5408, 0.0139], ["O", 0.4021, 0.1278, 0.5639], ["O", 0.7847, 0.256, 0.1124], ["O", 0.7974, 0.8055, 0.4085], ["O", 0.2129, 0.3163, 0.0404], ["O", 0.0083, 0.2341, 0.0013], ["O", 0.949, 0.9762, 0.586], ["O", 0.4188, 0.5838, 0.173], ["O", 0.5778, 0.3889, 0.1453], ["Zr", 0.797, 0.2499, 0.6473], ["Hf", 0.417, 0.9321, 0.5606], ["Zr", 0.7457, 0.6558, 0.2965], ["O", 0.3951, 0.7461, 0.5627], ["Hf", 0.3892, 0.5715, 0.6169], ["Zr", 0.5893, 0.2036, 0.0832], ["O", 0.2561, 0.364, 0.6088], ["Zr", 0.8464, 0.2032, 0.9295], ["Zr", 0.2047, 0.4406, 0.4232], ["O", 0.8298, 0.0439, 0.0166], ["O", 0.4132, 0.2416, 0.0965], ["O", 0.4986, 0.4001, 0.6175], ["O", 0.8509, 0.5678, 0.4593], ["Zr", 0.3495, 0.2371, 0.7356], ["O", 0.0355, 0.7532, 0.477], ["O", 0.0546, 0.7606, 0.7276], ["O", 0.3717, 0.5213, 0.434], ["O", 0.3807, 0.0643, 0.2703], ["Zr", 0.6155, 0.0374, 0.7902], ["Zr", 0.1744, 0.1377, 0.9748], ["O", 0.9327, 0.2995, 0.7828], ["Zr", 0.0752, 0.4069, 0.9354], ["O", 0.3036, 0.4098, 0.2471], ["O", 0.4924, 0.5416, 0.9567], ["O", 0.231, 0.9606, 0.0249], ["Zr", 0.8485, 0.1007, 0.2035], ["Hf", 0.9077, 0.3974, 0.3818], ["O", 0.3399, 0.7371, 0.9699], ["Hf", 0.9578, 0.8958, 0.9858], ["Zr", 0.2937, 0.2241, 0.2444], ["Zr", 0.5419, 0.2396, 0.5227], ["Zr", 0.5125, 0.7071, 0.0698], ["O", 0.7848, 0.1138, 0.7777], ["Zr", 0.707, 0.7198, 0.8131], ["O", 0.3141, 0.0972, 0.8521], ["O", 0.8185, 0.6442, 0.6722], ["Zr", 0.7678, 0.9439, 0.5318], ["Zr", 0.1005, 0.9464, 0.7001], ["Zr", 0.0426, 0.1136, 0.4462], ["Zr", 0.7015, 0.528, 0.5682], ["O", 0.5722, 0.6035, 0.6965], ["O", 0.7269, 0.4057, 0.7072], ["O", 0.8291, 0.8048, 0.9102], ["O", 0.6766, 0.3125, 0.9336], ["O", 0.3084, 0.5807, 0.7722], ["O", 0.574, 0.9398, 0.4593], ["O", 0.8044, 0.4718, 0.251], ["O", 0.1989, 0.6054, 0.5418], ["O", 0.879, 0.017, 0.3726], ["O", 0.0649, 0.4912, 0.2978], ["O", 0.1697, 0.1129, 0.1702], ["O", 0.5666, 0.8048, 0.9127], ["O", 0.2287, 0.9143, 0.5659], ["O", 0.4298, 0.8827, 0.1206], ["Zr", 0.3826, 0.9114, 0.917], ["O", 0.5506, 0.2019, 0.7291], ["O", 0.6546, 0.0784, 0.2179], ["O", 0.9446, 0.2273, 0.3044], ["O", 0.9416, 0.2494, 0.5384], ["O", 0.476, 0.2885, 0.3617], ["O", 0.0435, 0.0157, 0.8711], ["O", 0.6949, 0.1197, 0.5505], ["O", 0.0668, 0.5091, 0.773], ["O", 0.464, 0.9452, 0.7343], ["O", 0.731, 0.3524, 0.4833], ["O", 0.0642, 0.7446, 0.0069], ["O", 0.4111, 0.3504, 0.8678], ["O", 0.7172, 0.5521, 0.8996], ["O", 0.9648, 0.9447, 0.1655], ["Zr", 0.7504, 0.4586, 0.0665], ["Zr", 0.9972, 0.6234, 0.6117], ["O", 0.0345, 0.4467, 0.5289], ["O", 0.6125, 0.7858, 0.2348], ["O", 0.61, 0.5734, 0.4048], ["O", 0.9469, 0.4921, 0.0447], ["Zr", 0.225, 0.7659, 0.4503], ["O", 0.1729, 0.2765, 0.8202], ["Zr", 0.5302, 0.9392, 0.2769], ["Zr", 0.1941, 0.6879, 0.8618], ["Zr", 0.3646, 0.4349, 0.046], ["Hf", 0.9692, 0.8467, 0.3297], ["O", 0.1258, 0.1339, 0.6238], ["O", 0.5539, 0.0643, 0.9578], ["O", 0.7023, 0.8852, 0.6918], ["O", 0.1537, 0.7546, 0.2569], ["Hf", 0.0816, 0.3164, 0.6626], ["O", 0.3606, 0.8595, 0.3578], ["O", 0.1208, 0.9638, 0.3604], ["Zr", 0.5735, 0.4381, 0.8195], ["Zr", 0.2489, 0.9371, 0.2081], ["O", 0.175, 0.2518, 0.3964]]}, "structure_after_r2scan": {"lattice_angstrom": [[10.832, 0.052, 0.072], [0.052, 11.153, 0.146], [0.072, 0.146, 10.905]], "sites_fractional": [["Hf", 0.0597, 0.6122, 0.148], ["O", 0.2843, 0.8853, 0.79], ["O", 0.9072, 0.7075, 0.2092], ["Zr", 0.5016, 0.4562, 0.3152], ["O", 0.6798, 0.6059, 0.1186], ["O", 0.197, 0.5517, 0.0169], ["O", 0.3776, 0.1053, 0.6131], ["O", 0.7758, 0.2432, 0.1024], ["O", 0.7795, 0.8056, 0.3982], ["O", 0.2237, 0.3235, 0.0273], ["O", 0.0067, 0.2477, 0.9883], ["O", 0.9353, 0.9725, 0.5836], ["O", 0.4263, 0.5722, 0.1841], ["O", 0.5736, 0.3875, 0.137], ["Zr", 0.7592, 0.2518, 0.6324], ["Hf", 0.3992, 0.9227, 0.6333], ["Zr", 0.7416, 0.6558, 0.2859], ["O", 0.3949, 0.76, 0.5536], ["Hf", 0.3919, 0.5885, 0.6232], ["Zr", 0.5795, 0.2114, 0.0557], ["O", 0.2505, 0.3405, 0.5931], ["Zr", 0.8485, 0.1985, 0.9114], ["Zr", 0.2113, 0.4378, 0.4281], ["O", 0.8186, 0.0335, 0.002], ["O", 0.4135, 0.2297, 0.1256], ["O", 0.4327, 0.4288, 0.7097], ["O", 0.8559, 0.5748, 0.434], ["Zr", 0.3658, 0.2552, 0.73], ["O", 0.0345, 0.7573, 0.48], ["O", 0.0741, 0.7676, 0.7381], ["O", 0.3891, 0.5002, 0.4586], ["O", 0.3921, 0.0734, 0.3572], ["Zr", 0.6883, 0.9607, 0.8552], ["Zr", 0.1693, 0.147, 0.9734], ["O", 0.9106, 0.287, 0.7592], ["Zr", 0.0898, 0.418, 0.9322], ["O", 0.3135, 0.3972, 0.2619], ["O", 0.4767, 0.546, 0.9533], ["O", 0.179, 0.9486, 0.008], ["Zr", 0.8293, 0.0928, 0.2009], ["Hf", 0.9113, 0.3941, 0.3806], ["O", 0.3543, 0.7748, 0.9989], ["Hf", 0.9732, 0.904, 0.9827], ["Zr", 0.3056, 0.2086, 0.2744], ["Zr", 0.5224, 0.1484, 0.4924], ["Zr", 0.5157, 0.6909, 0.0675], ["O", 0.7572, 0.1095, 0.7702], ["Zr", 0.727, 0.7005, 0.8023], ["O", 0.326, 0.1141, 0.8766], ["O", 0.8431, 0.636, 0.6674], ["Zr", 0.7537, 0.9389, 0.5237], ["Zr", 0.0818, 0.9574, 0.6884], ["Zr", 0.024, 0.1149, 0.4363], ["Zr", 0.7192, 0.5383, 0.5555], ["O", 0.5826, 0.6165, 0.6892], ["O", 0.7127, 0.4162, 0.6949], ["O", 0.8368, 0.831, 0.8843], ["O", 0.6962, 0.3171, 0.9201], ["O", 0.2885, 0.6211, 0.7675], ["O", 0.5506, 0.9517, 0.4827], ["O", 0.8034, 0.4639, 0.2457], ["O", 0.2078, 0.6091, 0.5296], ["O", 0.8762, 0.0055, 0.3665], ["O", 0.072, 0.4924, 0.2923], ["O", 0.191, 0.1127, 0.1656], ["O", 0.6021, 0.7922, 0.925], ["O", 0.2211, 0.9161, 0.5653], ["O", 0.4031, 0.9681, 0.1272], ["Zr", 0.4008, 0.9532, 0.9317], ["O", 0.5562, 0.2391, 0.6495], ["O", 0.6437, 0.0677, 0.2237], ["O", 0.9275, 0.2196, 0.2965], ["O", 0.9294, 0.248, 0.5287], ["O", 0.4857, 0.2836, 0.376], ["O", 0.0294, 0.0353, 0.8563], ["O", 0.7097, 0.1183, 0.5102], ["O", 0.0635, 0.4912, 0.7614], ["O", 0.5103, 0.9535, 0.7735], ["O", 0.7434, 0.3731, 0.4743], ["O", 0.0558, 0.741, 0.9982], ["O", 0.4627, 0.3128, 0.9118], ["O", 0.725, 0.5487, 0.9011], ["O", 0.9654, 0.9484, 0.1601], ["Zr", 0.7599, 0.4479, 0.0687], ["Zr", 0.0284, 0.6241, 0.627], ["O", 0.0356, 0.4463, 0.5268], ["O", 0.5909, 0.7859, 0.2197], ["O", 0.6097, 0.5788, 0.4038], ["O", 0.9523, 0.4924, 0.041], ["Zr", 0.2256, 0.7823, 0.4459], ["O", 0.1744, 0.2767, 0.8115], ["Zr", 0.5095, 0.9358, 0.2819], ["Zr", 0.2144, 0.7275, 0.8831], ["Zr", 0.376, 0.4232, 0.0635], ["Hf", 0.9634, 0.839, 0.3275], ["O", 0.1092, 0.1276, 0.6132], ["O", 0.5679, 0.0548, 0.9667], ["O", 0.711, 0.863, 0.686], ["O", 0.1361, 0.7561, 0.2476], ["Hf", 0.0697, 0.3056, 0.6544], ["O", 0.3457, 0.8396, 0.3146], ["O", 0.1175, 0.958, 0.3558], ["Zr", 0.5771, 0.4429, 0.8265], ["Zr", 0.222, 0.9278, 0.1912], ["O", 0.156, 0.2523, 0.3896]]}, "run_times": ["r²SCAN and HSE06 on the channel's crystal in our DFT code (8 atoms): 91 s on 16 vCPUs (AMD EPYC).", "melt, quench and vibrations of the glass with PET-MAD, 6 runs (105 atoms): 776 to 2,480 s each on 4 vCPUs (AMD EPYC, Intel Xeon).", "r²SCAN relaxation of the glass in our DFT code, 6 runs (105 atoms): 126 to 591 s each on 16 vCPUs (AMD EPYC, Intel Xeon).", "levels of the glass in our DFT code, once with HSE06 and twice with dielectric-dependent PBE0, 6 runs (105 atoms): 230 to 538 s each on 16 vCPUs (AMD EPYC, Intel Xeon).", "melt and quench of the insulator on the channel with PET-MAD, 10 runs (235 atoms): 645 to 1,316 s each on 16 vCPUs (AMD EPYC, Intel Xeon).", "r²SCAN relaxation of the stack in our DFT code, 10 runs (235 atoms): 306 to 740 s each on 16 vCPUs (AMD EPYC, Intel Xeon)."]}